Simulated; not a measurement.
{"formula": "Na2NpTe3", "space_group": "C2/m", "property": "effective masses", "method": {"name": "r²SCAN+rVV10 without spin–orbit coupling or phonons, as the bare bands' conductivity masses, averaged over each edge's carriers at 300 K", "program": "The DFT code and BoltzTraP2 26.3.1"}, "notes": ["A carrier's mass is the harmonic mean over directions.", "The distance to the next band is the least at one k-point, among the states within 0.1 eV of the edge.", "The masses are averaged over magnetic domains.", "The moments are held in their order, which a real crystal may have lost at 300 K. Another order, even of nearly the same energy, can halve or double a heavy mass.", "Values are capped at 50 mₑ. A heavier mass is only rough, and the interpolation's noise can make it far too light.", "In reality an actinide's 5f bands are much changed by spin–orbit coupling and by correlation, which are left out, so the figures for any edge that is made of them are only a rough guide.", "The remaining notes are on the crystal's structure and ground state.", "A partly filled 5f shell has several states in r²SCAN, and a calculation can end in one that is up to 0.1 eV per atom above the lowest, with another gap and another ranking of the magnetic orders.", "The ground state's moments on neptunium are the spins alone, without the orbital moments that spin–orbit coupling brings. The real moments on neptunium, and their order, may be quite different, or they may vanish.", "With moments on an open 5f shell, the gap in r²SCAN+rVV10 was typically one to two thirds of HSE06's in our tests, both without spin–orbit coupling, which may narrow them.", "r²SCAN+rVV10 can choose the wrong magnetic order, or give one to a crystal that really has none."], "caution": "Some of these results are doubtful; see the notes after them.", "values": {"electron_mass_mₑ": "over 50", "electron_masses_by_direction_mₑ": {"at 5° from a": 30, "along b": "over 50", "at 5° from the normal to the ab plane": "over 50"}, "electron_density_of_states_mass_mₑ": 14, "effective_density_of_conduction_states_at_300_K_per_cm3": 1.3e+21, "distance_to_the_next_conduction_band_of_its_spin_eV": 0.02, "hole_mass_mₑ": 4.8, "hole_masses_by_direction_mₑ": {"at 8° from [101]": 2.9, "along b": 6.5, "at 7° from [10−1]": 7.9}, "hole_density_of_states_mass_mₑ": 6.6, "effective_density_of_valence_states_at_300_K_per_cm3": 4.3e+20, "distance_to_the_next_valence_band_of_its_spin_eV": 0.0}, "structure": {"cell": {"a": 7.744, "b": 13.41, "c": 7.784, "beta": 109.37}, "sites": [["Na", "2a", 0, 0, 0], ["Na", "2d", 0, 0.5, 0.5], ["Na", "4g", 0, 0.3395, 0], ["Np", "4h", 0, 0.1674, 0.5], ["Te", "4i", 0.2292, 0, 0.7359], ["Te", "8j", 0.2457, 0.1751, 0.2636]], "relaxed_in": "r²SCAN+rVV10", "starting_structure": "a calculated one from the Alexandria database"}, "ground_state": {"method": "r²SCAN+rVV10", "program": "dft", "energy_above_hull_meV_per_atom": 10, "magnetic_order": "antiferromagnetic"}, "notes_on_the_results": {"notes": ["Electrons: 29.9 mₑ at 5° from a, 64 along b and 95 at 5° from the normal to the ab plane, with a harmonic mean of 50. Their density-of-states mass, with all bands and valleys, is 14.0 mₑ. At the edge's own wavevector, the next band of its spin lies 0.10 eV higher. Among the states within 0.1 eV of the edge, that vertical distance falls to about 0.02 eV.", "HSE06 leaves no gap, so the real crystal may be a semimetal without these band edges.", "The magnetic cell is twice as large as the crystal's primitive cell. That folds the bands, so the next band can be the same one, brought from another wavevector."], "on_the_method": {"known_error": "We have no test on magnets or on bands as narrow as its electrons' and holes', whose masses depend strongly on the functional, and whose real carriers often hop as small polarons."}}, "run_times": {"this_property": ["r²SCAN+rVV10 single point with band energies, with its SCF unconverged, 4 runs (24 atoms, 60 k-points, spin-polarised): from 11 min (bands at 320 k-points) to 19 min (bands at 274 k-points) on 16 vCPUs (Intel Xeon), summing to 61 min.", "r²SCAN+rVV10 single point with band energies, 6 runs (24 atoms, 60 k-points, spin-polarised): from 19 min (bands at 1 k-point) to 54 min (bands at 320 k-points) on 32 vCPUs (Intel Xeon), summing to 3.2 h.", "BoltzTraP2, band interpolation and Boltzmann transport (24 atoms, 34 bands, 564 irreducible k-points): 13 s on 4 vCPUs (AMD EPYC).", "Together these used 120 vCPU-hours."]}}